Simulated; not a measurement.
{"formula": "RbTa(PO4)2", "space_group": "C2/m", "property": "effective masses", "method": {"name": "r²SCAN without spin–orbit coupling or phonons, as the bare bands' conductivity masses, averaged over each edge's carriers at 300 K", "program": "The DFT code and BoltzTraP2 26.3.1", "known_error": "We have no test on bands as narrow as its holes', whose masses depend strongly on the functional, and whose real carriers often hop as small polarons, while in our tests the electrons' masses of 12 semiconductors were 8% off HSE06's."}, "notes": ["A carrier's mass is the harmonic mean over directions.", "The distance to the next band is the least at one k-point, among the states within 0.1 eV of the edge.", "Spin–orbit coupling on its heavy atoms can change the masses markedly.", "Coordinates of k are in the reciprocal axes of the conventional cell.", "The remaining notes are on the crystal's structure and ground state.", "In a wide-gap oxide of Ti, V, Nb, Ta, Mo or W, the gap in r²SCAN is typically 0 to 15% below the measured edge of absorption, by our tests."], "structure": {"cell": {"a": 8.641, "b": 5.24, "c": 8.418, "beta": 93.38}, "sites": [["Rb", "2a", 0, 0, 0], ["Ta", "2c", 0, 0, 0.5], ["P", "4i", 0.3578, 0, 0.7027], ["O", "4i", 0.2149, 0, 0.5807], ["O", "4i", 0.3182, 0, 0.8708], ["O", "8j", 0.0446, 0.2632, 0.3416]], "relaxed_in": "r²SCAN", "starting_structure": "a calculated one from the Materials Project"}, "values": {"electron_mass_mₑ": 1.6, "electron_masses_by_direction_mₑ": {"along b": 0.68, "along a": 2.8, "normal to the ab plane": 20}, "electron_density_of_states_mass_mₑ": 2.4, "effective_density_of_conduction_states_at_300_K_per_cm3": 9.3e+19, "conduction_bottom_at": "Γ", "distance_to_the_next_conduction_band_eV": 0.16, "hole_mass_mₑ": 4.3, "hole_masses_by_direction_mₑ": {"at 15° from [10−1]": 3.0, "along b": 3.1, "at 13° from [101]": 26}, "hole_density_of_states_mass_mₑ": 5.8, "effective_density_of_valence_states_at_300_K_per_cm3": 3.5e+20, "valence_top_at": "zone-boundary point k = (1, 0, 0)", "distance_to_the_next_valence_band_eV": 0.08}, "ground_state": {"method": "r²SCAN", "program": "dft", "energy_above_hull_meV_per_atom": 0, "magnetic_order": "none"}, "run_times": {"this_property": ["r²SCAN single point with band energies (12 atoms, 48 k-points, bands at 82 k-points): 12 s on 4 vCPUs (AMD EPYC).", "r²SCAN single point with band energies, 4 runs (12 atoms, 48 k-points): from 10 s to 20 s (both of those: bands at 320 k-points) on 16 vCPUs (AMD EPYC), summing to 54 s.", "BoltzTraP2, band interpolation and Boltzmann transport (12 atoms, 7 bands, 589 irreducible k-points): 7 s on 4 vCPUs (AMD EPYC).", "Together these used 16 vCPU-minutes."]}}